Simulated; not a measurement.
{"formula": "C3H3O3N2Br", "space_group": "P2_1/m", "property": "band gap under pressure", "method": {"name": "r²SCAN+rVV10, from cells of slightly less and more volume with the shape and atoms relaxed, at 0 K", "program": "dft", "known_error": "In our tests of r²SCAN on nine mostly stiff crystals without moments, the gap's dE/d ln V was on average 1.0 eV from the measured one and its dE/dP 7 meV per GPa, though a soft crystal's error per GPa can be many times that."}, "notes": ["Its molecules, chains or layers are only weakly bound to one another, so the modulus, and any slope per GPa, is rough.", "The remaining notes are on the crystal's structure and ground state.", "In a crystal of molecules, the gap in r²SCAN+rVV10 was typically 35 to 45% narrower than by G₀W₀ in our tests."], "values": {"gap_slope_with_pressure_meV_per_GPa": -150, "gap_slope_with_log_volume_eV": 1.81, "least_direct_gap_slope_with_log_volume_eV": 1.81, "hydrostatic_bulk_modulus_GPa": 12.0}, "structure": {"cell": {"a": 6.731, "b": 6.112, "c": 6.959, "beta": 106.7}, "sites": [["C", "2e", 0.0471, 0.25, 0.2123], ["C", "2e", 0.5998, 0.25, 0.7608], ["C", "2e", 0.7365, 0.25, 0.9587], ["H", "2e", 0.2109, 0.25, 0.2223], ["H", "4f", 0.0056, 0.1034, 0.2814], ["O", "2e", 0.2348, 0.25, 0.6601], ["O", "2e", 0.4271, 0.25, 0.9903], ["O", "2e", 0.9394, 0.25, 0.9994], ["N", "2e", 0.4079, 0.25, 0.7764], ["N", "2e", 0.6354, 0.25, 0.0938], ["Br", "2e", 0.6554, 0.25, 0.5166]], "relaxed_in": "r²SCAN+rVV10", "starting_structure": "a measured one from the Crystallography Open Database"}, "ground_state": {"method": "r²SCAN+rVV10", "program": "dft", "energy_above_hull_meV_per_atom": 672, "band_gap_eV": 3.26, "magnetic_order": "none"}, "notes_on_the_results": {"notes": ["With 2% less and more volume (steps of 0.02 in ln V), and the shape and atoms relaxed, the pressure changes by +0.26 and −0.22 GPa, which is a bulk modulus of 12.0 GPa. Each 1% of volume changes a by 0.54%, b by 0.41% and c by 0.09%, and the angles too.", "The r²SCAN+rVV10 gap changes by −37 meV when squeezed and by +36 meV when stretched, so dE/d ln V is 1.81 eV and dE/dP is −150.2 meV per GPa.", "The gap stays direct, so the least direct gap has nearly the same slope.", "The remaining notes are on the crystal's structure and ground state.", "Its volume ends 5% smaller than in the measured structure from which it began. The calculation leaves out thermal and zero-point expansion.", "The crystal's relaxation began in space group P2_1 with 24 atoms in the primitive cell, and ended within 0.03 Å of the higher symmetry of space group P2_1/m."]}, "run_times": {"this_property": ["r²SCAN+rVV10 relaxation in a fixed cell, 7 runs (24 atoms, 150 k-points): from 17 s (1 step) to 71 s (9 steps) on 16 vCPUs (Intel Xeon), summing to 5.6 min.", "r²SCAN+rVV10 single point with band energies, 3 runs (24 atoms, 36 k-points, bands at 61 k-points): 8 to 21 s each on 16 vCPUs (Intel Xeon), summing to 47 s.", "Together these used 1.7 vCPU-hours."]}}